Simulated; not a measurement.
{"formula": "Ca5Zn4In", "space_group": "P4/mmm", "property": "relaxed structure and formation energy", "method": {"name": "r²SCAN", "program": "dft", "known_error": "On alloys and other crystals with few anions or none in our tests, it missed measured formation enthalpies by 0.05 eV per atom and volumes by 1.5% on average. Its competing phases and elements may have used any of our builds. Put on one zero, their energies agreed within 0.13 meV per atom in nine of ten, but about one magnetic run in fifty ended in another state."}, "notes": ["A learned potential took the relaxation's first steps, and DFT finished it. No distortion of lower symmetry was looked for, except any that an order of spins or orbitals brings, so the crystal may be unstable against one.", "The hull is built from a list of measured and predicted phases of these elements, in the same method. Most of those were relaxed by a learned potential and then loosely by DFT, which in a few left the potential's cell as it was.", "The states at the Fermi level are averaged over about 0.1 eV.", "A label such as Ca1 counts that element's sites, in the structure's order.", "The formation energy is relative to fcc Ca, hcp Zn and tetragonal In.", "Our list of phases has no other structure of this formula, so none was compared."], "structure": {"cell": {"a": 3.668, "c": 18.703}, "sites": [["Ca", "1a", 0, 0, 0], ["Ca", "2g", 0, 0, 0.1947], ["Ca", "2g", 0, 0, 0.3889], ["Zn", "2h", 0.5, 0.5, 0.0962], ["Zn", "2h", 0.5, 0.5, 0.2918], ["In", "1d", 0.5, 0.5, 0.5]], "relaxed_in": "r²SCAN", "before_relaxation": {"source": "a calculated one from the Alexandria database", "space_group": "P4/mmm", "cell": {"a": 3.703, "c": 18.715}, "sites": [["Ca", "1a", 0, 0, 0], ["Ca", "2g", 0, 0, 0.1961], ["Ca", "2g", 0, 0, 0.3903], ["Zn", "2h", 0.5, 0.5, 0.0973], ["Zn", "2h", 0.5, 0.5, 0.2942], ["In", "1d", 0.5, 0.5, 0.5]]}}, "values": {"formation_energy_eV_per_atom": -0.301, "energy_above_hull_meV_per_atom": 46, "cohesive_energy_eV_per_atom": 2.17, "band_gap_eV": 0.0, "states_at_fermi_level_per_eV_per_atom": 0.59, "unenhanced_sommerfeld_coefficient_mJ_per_K2_per_mol_of_atoms": 1.39, "density_g_per_cm3": 3.81, "volume_Å3_per_atom": 25.16, "magnetic_order": "none", "dimensions_of_bonding": 3, "is_polar": false, "nearest_neighbours_Å": {"Ca–Zn": 3.16, "Ca–In": 3.32}, "neighbours": {"Ca1": "8 Zn at 3.16 Å and 6 Ca (2 at 3.64 and 4 at 3.67 Å)", "Ca2": "8 Zn (4 at 3.17 and 4 at 3.18 Å) and 6 Ca (1 at 3.63, 1 at 3.64 and 4 at 3.67 Å)", "Ca3": "4 Zn at 3.17 Å, 4 In at 3.32 Å and 5 Ca (1 at 3.63 and 4 at 3.67 Å)", "Zn1": "8 Ca (4 at 3.16 and 4 at 3.18 Å)", "Zn2": "8 Ca at 3.17 Å [cube]", "In": "8 Ca at 3.32 Å and 4 In at 3.67 Å"}, "shortest_distances_of_other_pairs_Å": {"Zn–Zn": 3.6, "Zn–In": 3.89}, "lowest_mixture_of_other_formulas": [{"formula": "CaZn2", "space_group": "Imma", "share_of_atoms": 0.5, "formation_energy_eV_per_atom": -0.318, "structure_is_from": "the Materials Project"}, {"formula": "Ca8In3", "space_group": "P-1", "share_of_atoms": 0.367, "formation_energy_eV_per_atom": -0.423, "structure_is_from": "the Materials Project"}, {"formula": "CaZn", "space_group": "Pnma", "share_of_atoms": 0.133, "formation_energy_eV_per_atom": -0.252, "structure_is_by_analogy": true}], "energy_above_that_mixture_meV_per_atom": 46}, "notes_on_the_results": {"notes": ["No lower state came from starting with parallel or opposed spins. The first, coarse run had moments, which died in the relaxation."]}, "run_times": {"relaxation_and_ground_state": ["The learned potential PET-MAD, first guess at the structure, which DFT may not use (10 atoms): 11 s on 4 vCPUs (AMD EPYC).", "r²SCAN single point, 9 runs (10 atoms): from 7 s (128 k-points, light settings) to 22 s (128 k-points, spin-polarised, light settings) on 4 vCPUs (AMD EPYC), summing to 2.5 min.", "r²SCAN single point, 2 runs (20 atoms, 64 k-points, spin-polarised, light settings): 8 to 12 s each on 16 vCPUs.", "r²SCAN relaxation, 3 runs (10 atoms, 4 steps): from 9 s (392 k-points) to 15 s (144 k-points, spin-polarised) on 16 vCPUs (AMD EPYC), summing to 35 s.", "r²SCAN single point with band energies (10 atoms, 256 k-points, bands at 124 k-points): 9 s on 16 vCPUs (AMD EPYC).", "Together these used 28 vCPU-minutes."]}}